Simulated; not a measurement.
{"formula": "Cd2SnGeAs4", "space_group": "I-4", "property": "spin–orbit splittings at the band edges", "method": {"name": "r²SCAN with spin–orbit coupling", "program": "dft", "known_error": "In our tests on 11 semiconductors with no atom heavier than tellurium, r²SCAN's split-off energies were typically 5% under the measured ones (in Carrier and Wei, arXiv:cond-mat/0403409), while its gaps are usually too narrow, and its spin splittings have had only one test against measurement (Sakano et al., arXiv:1205.3005)."}, "notes": ["The bands, and so the gap, were made self-consistent with spin–orbit coupling, with no atom moved."], "caution": "The crystal's structure or ground state is in some doubt; see the notes after the results.", "values": {"r²SCAN_gap_without_the_coupling_eV": 0.09, "r²SCAN_gap_with_the_coupling_eV": 0.0}, "structure": {"cell": {"a": 6.033, "c": 11.619}, "sites": [["Cd", "2a", 0, 0, 0], ["Cd", "2c", 0, 0.5, 0.25], ["Sn", "2b", 0, 0, 0.5], ["Ge", "2d", 0, 0.5, 0.75], ["As", "8g", 0.2338, 0.2639, 0.6306]], "relaxed_in": "r²SCAN+rVV10", "starting_structure": "a calculated one from the Materials Project"}, "ground_state": {"method": "r²SCAN+rVV10", "program": "dft", "energy_above_hull_meV_per_atom": 3, "magnetic_order": "none"}, "notes_on_the_results": {"notes": ["With the coupling any gap is under 0.05 eV in this functional, so there are no band edges to tell of.", "HSE06 with the coupling keeps a gap, of 0.33 eV.", "The remaining notes are on the crystal's structure and ground state.", "In r²SCAN+rVV10, a gap as narrow as this crystal's is often half the real one, or less."]}, "run_times": {"this_property": ["r²SCAN single point, 2 runs (8 atoms): 8 s (4×4×4 k-mesh) and 18 s (432 k-points) on 4 vCPUs (AMD EPYC).", "r²SCAN single point with band energies (8 atoms, 200 k-points, bands at 162 k-points): 28 s on 16 vCPUs (AMD EPYC).", "r²SCAN single point with band energies, 2 runs (8 atoms, 200 k-points, bands at 3 k-points): 15 to 22 s each on 4 vCPUs (AMD EPYC).", "r²SCAN+SOC single point with band energies (8 atoms, 128 k-points, with a search for the band edges over many further k-points): 2.2 min on 16 vCPUs (AMD EPYC).", "Together these used 47 vCPU-minutes."]}}